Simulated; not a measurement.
{"formula": "Ba2P3", "space_group": "P2_1/c", "property": "spin–orbit splittings at the band edges", "method": {"name": "r²SCAN with spin–orbit coupling", "program": "dft", "known_error": "In our tests on 11 semiconductors with no atom heavier than tellurium, r²SCAN's split-off energies were typically 5% under the measured ones (in Carrier and Wei, arXiv:cond-mat/0403409), while its gaps are usually too narrow, and its spin splittings have had only one test against measurement (Sakano et al., arXiv:1205.3005)."}, "notes": ["The bands, and so the gap, were made self-consistent with spin–orbit coupling, with no atom moved.", "The crystal has an inversion, which with time reversal keeps every level twofold, so no band's spins are split.", "Coordinates of k are in the reciprocal axes of the conventional cell."], "caution": "The crystal's structure or ground state is in some doubt; see the notes after the results.", "values": {"r²SCAN_gap_without_the_coupling_eV": 1.11, "r²SCAN_gap_with_the_coupling_eV": 1.11, "valence_top_at": "Γ", "conduction_bottom_at": "near k = (0.21, 0, −0.5)", "valence_spin_splitting_meV": 0, "valence_spin_splitting_coefficient_α_eV_Å": 0, "conduction_spin_splitting_meV": 0, "conduction_spin_splitting_coefficient_α_eV_Å": 0}, "structure": {"cell": {"a": 6.425, "b": 12.134, "c": 14.439, "beta": 90.89}, "sites": [["Ba", "4e", 0.0598, 0.0196, 0.2654], ["Ba", "4e", 0.2439, 0.6239, 0.5185], ["Ba", "4e", 0.2553, 0.1258, 0.487], ["Ba", "4e", 0.4373, 0.7295, 0.2736], ["P", "4e", 0.0405, 0.2425, 0.6615], ["P", "4e", 0.1237, 0.2027, 0.8088], ["P", "4e", 0.2285, 0.1373, 0.0794], ["P", "4e", 0.2639, 0.6087, 0.0891], ["P", "4e", 0.3715, 0.0561, 0.8169], ["P", "4e", 0.4568, 0.0094, 0.6727]], "relaxed_in": "r²SCAN+rVV10", "starting_structure": "a guess, made by putting other elements into another crystal's structure, and relaxing or resizing it with learned potentials"}, "ground_state": {"method": "r²SCAN+rVV10", "program": "dft", "energy_above_hull_meV_per_atom": 34, "magnetic_order": "none"}, "notes_on_the_results": {"notes": ["Without the coupling, neither edge is a threefold level that lies clear of the other bands, so no split-off energy is given.", "The remaining notes are on the crystal's structure and ground state.", "At its size, the gap in r²SCAN+rVV10 is typically 20 to 40% too narrow, by our tests, and can be under half the real one."]}, "run_times": {"this_property": ["r²SCAN single point (40 atoms, 8 k-points): 24 s on 4 vCPUs (AMD EPYC).", "r²SCAN single point (40 atoms, 40 k-points): 25 s on 16 vCPUs (AMD EPYC).", "r²SCAN single point with band energies, 2 runs (40 atoms, 8 k-points): 19 s (bands at 15 k-points) and 34 s (bands at 46 k-points) on 16 vCPUs (AMD EPYC).", "r²SCAN+SOC single point with band energies (40 atoms, 8 k-points, with a search for the band edges over many further k-points): 77 s on 16 vCPUs (AMD EPYC).", "Together these used 43 vCPU-minutes."]}}